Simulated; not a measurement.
{"formula": "Ra4Au3", "space_group": "C2/m", "property": "Mössbauer parameters", "of": {"nucleus": "197Au"}, "method": {"name": "r²SCAN", "program": "dft", "known_error": "Those of linear gold(I) were 11 to 38% too small, and those of square-planar gold(III) up to 1.9 mm/s off, most of all where the measured one is near zero."}, "notes": ["Spin–orbit coupling is left out, which can move the gradients at and beside Au. In our tests it moved some heavy elements' by next to nothing, and Bi's in Bi₂Se₃ by over half.", "Where the asymmetry is near 1, the signs and Vzz's axis say little.", "The line was fitted to shifts from −1.47 to +2.45 mm/s, so one outside that range may be further off.", "The remaining notes are on the crystal's structure and ground state.", "Nearly all the compounds of Ra from which the hull is built are copies of like elements' compounds, so a missing competing phase is likelier than usual."], "caution": "Some of these results are doubtful; see the notes after them.", "values": {"sites": {"Au1": {"isomer_shift_mm_per_s": null, "quadrupole_splitting_mm_per_s": 0.14, "Vzz_1e21_V_per_m2": 1.19, "asymmetry": 0.92, "Vzz_axis": "at 40° to its shortest bond (to Ra)"}, "Au2": {"isomer_shift_mm_per_s": null, "quadrupole_splitting_mm_per_s": 0.24, "Vzz_1e21_V_per_m2": 2.23, "asymmetry": 0.17, "Vzz_axis": "at 53° to its shortest bond (to Ra)"}}}, "structure": {"cell": {"a": 17.734, "b": 4.893, "c": 8.399, "beta": 118.36}, "sites": [["Ra", "4i", 0.1303, 0, 0.8036], ["Ra", "4i", 0.3716, 0, 0.7127], ["Au", "2a", 0, 0, 0], ["Au", "4i", 0.255, 0, 0.2549]], "relaxed_in": "r²SCAN", "starting_structure": "a guess, made by putting other elements into another crystal's structure, with its cell estimated from like compounds, by learned potentials and a fit to DFT's volumes"}, "ground_state": {"method": "r²SCAN", "program": "dft", "energy_above_hull_meV_per_atom": 8, "magnetic_order": "none"}, "notes_on_the_results": {"notes": ["The parameters are for atoms at rest. Velocities are for the γ ray of 77.3 keV. The splitting has the sign of eQVzz, for the ground level's tabulated quadrupole moment Q of +547 mb (Stone, IAEA, INDC(NDS)-0833, 2021). A site's number counts its element's sites in the structure's order.", "At Au1 the isomer shift comes out as +8.45 mm/s.", "At Au1, a coarser mesh of k-points changes the quadrupole splitting by 0.01 mm/s.", "At Au2 the isomer shift comes out as +8.47 mm/s.", "At Au2, a coarser mesh of k-points changes the quadrupole splitting by 0.01 mm/s.", "By Löwdin's projections in the DFT code, Au1's d orbitals hold 9.74 electrons, and dxy + dx²−y² − (dxz + dyz)/2 − dz² is 0.00, with z along the axis of Vzz; Au2's d orbitals hold 9.73 electrons, and dxy + dx²−y² − (dxz + dyz)/2 − dz² is −0.01, with z along the axis of Vzz. These counts move charge from anions to cations, so they compare only between sites with like neighbours, and to about 0.03 electron. A positive imbalance makes Vzz more positive, but uneven p orbitals, which aren't counted, often outweigh it.", "The isomer shift is against a source in Pt, from the density at the nucleus by a straight line that is fitted to the measured shifts of 12 sites. It misses those by nearly a fifth of their range, so the shift isn't given as a value.", "The remaining notes are on the crystal's structure and ground state.", "The crystal's relaxation moved far from the starting structure."]}, "run_times": {"this_property": ["r²SCAN single point with electric field gradients (7 atoms, 1,296 k-points): 2.2 min on 16 vCPUs (Intel Xeon).", "r²SCAN single point with electric field gradients on a coarser k-mesh as a check (7 atoms, 648 k-points): 2.7 min on 4 vCPUs (Intel Xeon).", "r²SCAN single point (7 atoms, 288 k-points): 79 s on 16 vCPUs (Intel Xeon).", "Together these used 67 vCPU-minutes."]}}